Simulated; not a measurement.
{"formula": "La3Fe2Si2N3", "space_group": "I4/mmm", "property": "plasma frequency and Fermi velocity", "method": {"name": "r²SCAN", "program": "The DFT code and BoltzTraP2 26.3.1", "known_error": "In our tests on 28 metals, its plasma frequencies missed the measured ones by 13% in the median and were mostly too high, most of all in the magnets Fe and FeSn, at 1.7 and 2.6 times the measured."}, "notes": ["BoltzTraP2 interpolated the bands from 302 irreducible k-points. The sums over the Fermi surface are at 300 K, without spin–orbit coupling. The plasma frequency is Drude's, unscreened. All electrons are taken to have one mean free path λ, which isn't calculated. Correlations that make electrons heavier are left out.", "These are the figures of the magnetic order that is given, and can change much with that order.", "The remaining notes are on the crystal's structure and ground state.", "r²SCAN can give a metal moments that are too large, or that the real one lacks, and can choose the wrong order."], "caution": "The crystal's structure or ground state is in some doubt; see the notes after the results.", "structure": {"cell": {"a": 3.786, "c": 22.622}, "sites": [["La", "2a", 0, 0, 0], ["La", "4e", 0, 0, 0.383], ["Fe", "4d", 0, 0.5, 0.25], ["Si", "4e", 0, 0, 0.1885], ["N", "2b", 0, 0, 0.5], ["N", "4e", 0, 0, 0.1104]], "relaxed_in": "r²SCAN", "starting_structure": "a calculated one from the Open Quantum Materials Database"}, "values": {"plasma_frequency_eV": 2.55, "rms_fermi_velocity_1e5_m_per_s": 3.97, "resistivity_times_mean_free_path_1e-16_ohm_m2": 32.5, "lowest_plasma_frequency_eV": 1.46, "highest_plasma_frequency_eV": 2.95, "resistivity_times_mean_free_path_along_best_axis_1e-16_ohm_m2": 24.7, "resistivity_times_mean_free_path_along_worst_axis_1e-16_ohm_m2": 89.3, "spin_polarisation_of_current_percent": 65}, "ground_state": {"method": "r²SCAN", "program": "dft", "energy_above_hull_meV_per_atom": 0, "magnetic_order": "ferromagnetic", "kind_of_order_is_decided_in_this_method": false}, "notes_on_the_results": {"notes": ["The plasma frequency is 2.95 eV in the ab plane and 1.46 along c, with a root mean square of 2.55.", "The resistivity times λ is 24.7 × 10⁻¹⁶ Ω m² in the ab plane and 89.3 along c, with a harmonic mean of 32.5.", "The mean plasma frequency is 2.32 eV for the majority spin and 1.06 eV for the minority spin, which add in squares. In these sums the two spins have 0.22 and 0.04 states per eV and atom, with root-mean-square velocities of 3.92 and 4.21 × 10⁵ m/s. With one relaxation time, the current's spin polarisation is 65%, in favour of the majority spin.", "The remaining notes are on the crystal's structure and ground state.", "The magnetic order is undecided, since the lowest states are too close to rank with confidence."]}, "run_times": {"this_property": ["r²SCAN single point with band energies, 5 runs (10 atoms, 784 k-points, spin-polarised): from 18 s (bands at 65 k-points) to 35 s (bands at 320 k-points) on 16 vCPUs (AMD EPYC), summing to 2.3 min.", "BoltzTraP2, band interpolation and Boltzmann transport, 3 runs (10 atoms, 8 bands): from 4 s (65 irreducible k-points) to 4 s (302 irreducible k-points) on 4 vCPUs (Intel Xeon), summing to 12 s.", "Together these used 38 vCPU-minutes."]}}